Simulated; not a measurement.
{"formula": "Sr3Pd7Au2", "space_group": "R-3m", "property": "electric field gradients and quadrupole couplings", "method": {"name": "r²SCAN", "program": "our DFT code", "known_error": "These runs use's own PAW data, which differ from the ground state's."}, "notes": ["The gradients are for atoms at rest. Vzz is the tensor's principal value of largest size. A coupling is the size of eQVzz/h, for the isotope's tabulated quadrupole moment Q (Stone, IAEA, INDC(NDS)-0833, 2021). A site's number counts its element's sites in the structure's order.", "Spin–orbit coupling is left out, which can move the gradients at and beside Au. In our tests it moved some heavy elements' by next to nothing, and Bi's in Bi₂Se₃ by over half."], "caution": "Some of these results are doubtful; see the notes after them.", "values": {"sites": {"Sr1": {"Vzz_1e21_V_per_m2": 7.21, "asymmetry": 0.0, "isotope": "87Sr", "quadrupole_coupling_size_MHz": 53.1, "highest_NQR_line_MHz": 8.86}, "Sr2": {"Vzz_1e21_V_per_m2": 0.7, "asymmetry": 0.0, "isotope": "87Sr", "quadrupole_coupling_size_MHz": 5.19, "highest_NQR_line_MHz": 0.864}, "Pd1": {"Vzz_1e21_V_per_m2": -10.6, "asymmetry": 0.0, "isotope": "105Pd", "quadrupole_coupling_size_MHz": 169, "highest_NQR_line_MHz": 50.6}, "Pd2": {"Vzz_1e21_V_per_m2": -8.71, "asymmetry": 0.69, "isotope": "105Pd", "quadrupole_coupling_size_MHz": 139, "highest_NQR_line_MHz": 38.7}, "Au": {"Vzz_1e21_V_per_m2": -25.4, "asymmetry": 0.0, "Vzz_axis": "along c", "isotope": "197Au", "quadrupole_coupling_size_MHz": 336, "highest_NQR_line_MHz": 168}}}, "structure": {"cell": {"a": 5.537, "c": 26.962}, "sites": [["Sr", "3a", 0, 0, 0], ["Sr", "6c", 0, 0, 0.1399], ["Pd", "3b", 0, 0, 0.5], ["Pd", "18h", 0.1662, 0.8338, 0.2493], ["Au", "6c", 0, 0, 0.3329]], "relaxed_in": "r²SCAN", "starting_structure": "a calculated one from the Alexandria database"}, "ground_state": {"method": "r²SCAN", "program": "our DFT code", "energy_above_hull_meV_per_atom": 0, "magnetic_order": "none"}, "notes_on_the_results": {"notes": ["By Löwdin's projections in our DFT code, Au's d orbitals hold 9.71 electrons, and dxy + dx²−y² − (dxz + dyz)/2 − dz² is +0.04, with z along the axis of Vzz. These counts move charge from anions to cations, so they compare only between sites with like neighbours, and to about 0.03 electron. A positive imbalance makes Vzz more positive, but uneven p orbitals, which aren't counted, often outweigh it.", "The gradient at Pd1 and Pd2 is what is left of large parts that cancel. In our repeats of gradients over 0.3 × 10²¹ V/m² that passed our other checks, our DFT code's and VASP's sizes differed by over a quarter at 3 of 36 sites of Pd.", "The gradient at Au is less sure than the known error says. Those of linear gold(I) were 11 to 38% too small, and those of square-planar gold(III) up to 1.9 mm/s off, most of all where the measured one is near zero.", "At Sr1, Sr2, Pd1 and Pd2, a coarser mesh of k-points may change the gradient by up to a quarter, or by 0.04 × 10²¹ V/m² where it is small."]}, "run_times": {"this_property": ["Our DFT code, r²SCAN single point with electric field gradients (12 atoms, 864 k-points): 83 s on 4 vCPUs (Intel Xeon).", "Our DFT code, r²SCAN single point with electric field gradients on a coarser k-mesh as a check (12 atoms, 392 k-points): 15 s on 4 vCPUs (Intel Xeon).", "Our DFT code, r²SCAN single point (12 atoms, 392 k-points): 38 s on 4 vCPUs (AMD EPYC).", "Together these used 9.1 vCPU-minutes."]}}